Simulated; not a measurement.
{"formula": "AlSn4", "space_group": "P2/c", "property": "optical response and colour of a metal", "method": {"name": "r²SCAN", "program": "dft", "known_error": "In our tests on 21 metals, its reflectance near 633 nm missed the measured one by 4 percentage points in the median, but by 19 to 28 in copper, TiN and AuAl₂, and in an earlier test by 38 in VN."}, "notes": ["The spectrum is that of independent particles, without local fields or spin–orbit coupling. The free electrons' damping isn't calculated, but taken as 0.1 eV. The transitions between bands are smeared by 0.1 eV, and their lifetimes, which would smooth peaks and dips, are left out.", "A reflectance is a flat surface's at normal incidence, and the colour is that of its mirror reflection in daylight. They and ε are means over polarisations. The film is free-standing and has that mean ε, and the sunlight is AM1.5G. The sphere is far smaller than the wavelength, and a value for a range is a mean over photon energy.", "The lowest plasmon is taken as the first energy at which ε₁ rises through zero with an ε₂ under 2, or under 5 if that zero is sharp. The strongest peak of energy loss can lie far higher. Over 8 eV ε₁ often grazes zero, so the plasmon can be many eV wide, and another zero could have counted. Its energy hasn't been tested against measurement.", "The remaining notes are on the crystal's structure and ground state.", "r²SCAN puts grey tin, the reference for Sn, about 0.1 eV per atom too far below white tin, the metal (against the real difference in Mehl et al., arXiv:2010.07168). So a metal's formation energy can be about 0.1 eV too high for each Sn atom, as our fit to measured intermetallics also finds, with a wide scatter. That changes its energy above the hull only where elemental Sn is a competing phase."], "caution": "The crystal's structure or ground state is in some doubt; see the notes after the results.", "values": {"unscreened_plasma_energy_of_free_electrons_eV": 6.36, "least_unscreened_plasma_energy_over_polarisations_eV": 5.82, "polarisation_of_plasmon_and_onset": "in the direction in which the crystal conducts best", "lowest_plasmon_eV": 13.6, "interband_onset_eV": null, "reflectance_percent": {"450 nm": 80, "550 nm": 80, "633 nm": 81, "650 nm": 82}, "permittivity_at_633_nm": {"ε1": -32, "ε2": 25}, "interband_ε2": {"0.5 eV": 194, "0.75 eV": 135, "1 eV": 81, "1.25 eV": 59, "1.5 eV": 41, "2 eV": 23, "3 eV": 11, "5 eV": 2.6}, "plasmonic_quality_−ε1/ε2_at_633_nm": 1.3, "colour_CIELAB": {"L*": 92, "a*": 0, "b*": 0, "C*": 0}, "sunlight_absorbed_by_an_opaque_piece_percent": 17, "daylight_through_a_10_nm_film_percent": 13, "width_of_hyperbolic_range_eV": 0.0, "absorption_of_a_small_sphere_in_water_um2_per_um3": {"400 to 700 nm": 6.6, "700 to 1350 nm": 1.6}, "mean_interband_ε2_from_800_to_2500_nm": 94}, "structure": {"cell": {"a": 6.913, "b": 6.448, "c": 6.478, "beta": 114.96}, "sites": [["Al", "2e", 0, 0.2309, 0.25], ["Sn", "4g", 0.2618, 0.4461, 0.6699], ["Sn", "4g", 0.2939, 0.084, 0.0158]], "relaxed_in": "r²SCAN", "starting_structure": "a calculated one from the Alexandria database"}, "ground_state": {"method": "r²SCAN", "program": "dft", "energy_above_hull_meV_per_atom": 199, "magnetic_order": "none"}, "notes_on_the_results": {"notes": ["The free electrons' plasma energy is 6.36 eV (6.9 nearly perpendicular to the ab plane, 6.3 at 7° from a and 5.8 along b). The plasmon is given for light polarised in the direction in which the crystal conducts best. With the transitions between bands, the lowest plasmon lies at 13.60 eV, where that polarisation's ε₁ rises through zero and ε₂, with the free electrons' part, is 0.14.", "For light polarised in the direction in which the crystal conducts best, the ε₂ of the transitions between bands is already over 1 at 0.3 eV, the lowest energy that is looked at, so no onset is given. A clear window, in which it stays under 1 just above the plasmon, is looked for only where the plasmon lies under 5 eV.", "At 633 nm, by axis, ε is −42 + 23i at 4° from c, −34 + 27i along b and −21 + 24i nearly perpendicular to the bc plane. Depending on the polarisation, the reflectance runs from 75 to 87%, a contrast of 12 points.", "The absorption of a small sphere of it in water has no strong, clear peak between 0.5 and 5 eV, but rises to 63 μm² per μm³ by 5 eV. The sphere's plasmon needs ε₁ near −3.5 and a small ε₂.", "The remaining notes are on the crystal's structure and ground state.", "Started from a learned potential's guess instead, DFT relaxes the crystal into another form, with space group C2/m and 27.42 Å³ per atom, which is 18 meV per atom lower, and which the energy above the hull doesn't count."]}, "run_times": {"this_property": ["r²SCAN single point with independent-particle optics (10 atoms, 240 k-points, 120-point k-mesh for the optics, 134 bands, k·p interpolation between the k-points): 88 s on 16 vCPUs (Intel Xeon)."]}}